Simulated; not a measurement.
{"property": "adsorption energy beyond DFT", "adsorbate": "HBr", "adsorbate_name": "hydrogen bromide", "adsorbate_formula": "HBr", "surface": "α-cristobalite SiO₂(101) with 4.9 single silanols per nm²", "series": ["Adsorption of the hydrides of Ge, As, Se and Br on α-cristobalite SiO₂(101) with 4.9 single silanols per nm², changing the element", "Adsorption of the hydrogen halides on α-cristobalite SiO₂(101) with 4.9 single silanols per nm², changing the halogen", "Adsorption of HBr on hydroxylated crystalline oxides, changing the oxide", "Adsorption of HBr on hydroxylated SiO₂, changing its form and face", "Adsorption of HBr on the metals, nitrides and oxides that meet in selective deposition, changing the surface", "Adsorption of HBr on α-cristobalite SiO₂(101), changing how the surface is ended"], "definition": "The energy of the slab with one adsorbate, less those of the relaxed clean slab and the free adsorbate, so that a negative one means binding. It has no zero-point, thermal or spin–orbit term.", "slab": "The slab was cut from the bulk crystal, with two sheets of tetrahedra. Its lowest layers are held at the bulk's places, and their cut bonds are capped with H. Its top was annealed with the learned potential PET-MAD-S 1.6, and r²SCAN+rVV10 then chose among several forms. Its cell has 64 O, 32 Si and 16 H, and one adsorbate on one side, which is 0.61 per nm².", "structures": "A value beyond DFT is from single points on r²SCAN+rVV10's lattice and structures, and not at its own minimum. The structure with the adsorbate is the lowest found in which it stays whole, from poses that learned potentials proposed. No atom of it is within bonding distance of the surface. It donates 1 hydrogen bond and accepts 2 hydrogen bonds.", "methods": {"RPA": "Exact exchange and the RPA's correlation on PBEsol's orbitals, with PAW, cutoffs of 570 eV for the orbitals and 200 eV for the response, and the DFT code's own corrections for that cutoff and for the mesh. It takes the whole slab, without spin, in a cell 22 Å high, with the Γ point, and the free adsorbate in a box. rSE adds renormalised single excitations.", "CCSD(T)-corrected": "The slab's value in RPA+rSE, plus CCSD(T)'s less RPA+rSE's on the slab's atoms that lie round the adsorbate, which are cut alike from the clean slab. With H on their 12 cut bonds they make a cluster of 2 separate pieces, H14O11Si6 and H2O. CCSD(T) is MP2, extrapolated from triple- and quadruple-zeta sets with half of the counterpoise correction, plus its difference from MP2 in the smaller set, with frozen cores, frozen natural orbitals and a tolerance of 1 meV. The sets are correlation-consistent, with diffuse functions on Br and O, and core–valence ones on Br, with a pseudopotential past Ni. The cluster's RPA is extrapolated like its MP2, and its functionals take the larger set.", "the functionals": "Plane-wave PAW DFT, with a dipole correction and Gaussian smearing of 0.01 eV, extrapolated to none. r²SCAN+rVV10 relaxed the slabs at a cutoff of 570 eV with the Γ point. rev-vdW-DF2, RPBE-D3, HSE06-D3 and ωB97M-V are self-consistent single points on those structures, at 510 eV (570 for ωB97M-V). D3 is the dftd3 library's, with zero damping for RPBE and Becke–Johnson damping for HSE06. The free adsorbate is in a box, at Γ. The DFT code's cutoffs are the middle of a smooth edge, and its single points have its search for lower electronic states. The slab's runs have no spin, and that with the adsorbate was tested for a magnetic state."}, "known_errors": {"beyond DFT": "This sort of face and adsorbate is unchecked against measurements. Against 14 measured energies of small molecules on hydroxylated silica, CCSD(T)-corrected erred by 0.43 eV (79%) on average, nearly all by binding too strongly, which missed our marks; r²SCAN+rVV10 erred by 0.51 eV (95%) in the same cases. All but one set a powder against the best site of one patch of glass, which is a hollow or a strained Si. In tests of convergence alone, a finer mesh or a higher response cutoff moved the RPA by 0.01 eV (1%) on average. A larger cluster moved the corrected value by 0.01 eV (1%). It also keeps the difference between RPA+rSE in plane waves and in Gaussians, which was 0.02 eV (2%) on average and 0.09 eV at most.", "the functionals": "Against 14 measured energies of small molecules on hydroxylated silica, r²SCAN+rVV10 failed our check. It missed them by 0.51 eV on average (95% of their mean), mostly binding too strongly, and changes between like cases by 0.30 eV (326%). The other methods' errors in the energies were 83% in rev-vdW-DF2, 78% in RPBE-D3, 101% in HSE06-D3 and 93% in ωB97M-V. All but one of those cases set a powder against the best site of a small patch of glass, which has deep hollows and strained Si. They leave out additions across a Si–O bond, by a rule made after the first results. On quartz, the one crystal, r²SCAN+rVV10's error was 5%. None of those adsorbates had Br. In 76 adsorptions of molecules on silicon and, less often, its oxide and nitride, mostly weak ones, the mean differences from our values corrected to CCSD(T) were 8% (0.05 eV) for r²SCAN+rVV10, 10% for rev-vdW-DF2, 12% for ωB97M-V, 15% for RPBE-D3 and 17% for HSE06-D3. In 70 random cases, two searches that were at least as thorough as this one differed by over 0.05 eV in five (by up to 1.2 eV, or about 50%), and in a sixth only one of them found a minimum with the molecule whole. So a lower structure is missed in a few per cent or more. In 25 cases, 1.3 to 2 times the area moved the energy by 0.02 eV on average (1%), and 0.19 at most. In 27 cases on nine crystalline faces, a slab half as thick again moved it by 0.01 eV on average (1%) and 0.08 at most, but on rutile TiO₂(110) the thickness moved it by up to 0.3 eV (12%)."}, "adsorption_energy_eV": {"CCSD(T)-corrected": -0.28, "RPA+rSE": -0.28, "RPA": -0.2, "r²SCAN+rVV10": -0.4, "rev-vdW-DF2": -0.36, "RPBE-D3": -0.3, "HSE06-D3": -0.42, "ωB97M-V": -0.27}, "agreement": "All the methods agree on the sign.", "parts_of_RPA+rSE_eV": {"without_correlation": 0.26, "RPA_correlation": -0.46, "single_excitations": -0.08}, "the_cluster": {"adsorption_energy_on_it_alone_eV": {"r²SCAN+rVV10": -0.35, "ωB97M-V": -0.22, "Hartree–Fock": 0.16, "MP2": -0.31, "RPA": -0.15, "RPA+rSE": -0.24, "CCSD(T)": -0.24}, "the_slab's_CCSD(T)_value_with_r²SCAN+rVV10_in_place_of_RPA+rSE_eV": -0.29, "whole_counterpoise_correction_of_extrapolated_MP2_eV": 0.01, "largest_T1_diagnostic": 0.012, "structure": {"about": "In Å, with z along the outward normal. The cluster's last 12 H are its caps.", "adsorbate": ["Br 0.00 0.00 0.00", "H 1.02 -0.62 -0.91"], "cluster": ["O -1.18 -1.07 -4.76", "Si 3.34 -2.84 -4.89", "Si -0.39 0.34 -4.82", "O 2.31 -1.63 -4.55", "O -1.37 1.57 -4.46", "Si 4.45 1.30 -4.27", "O -0.91 -3.50 -3.82", "Si -1.82 -2.16 -3.74", "O 4.49 -2.82 -3.76", "O 0.80 0.34 -3.71", "Si 2.15 -0.50 -3.42", "Si -1.62 2.72 -3.35", "O 3.40 0.51 -3.32", "O -0.34 3.72 -3.29", "O 2.23 -4.51 -2.35", "O -1.99 -1.59 -2.25", "H 3.12 -4.57 -1.98", "H -1.29 -1.24 -1.69", "O 1.97 -1.25 -1.96", "O -1.97 2.09 -1.90", "H 1.99 -2.22 -1.95", "H -1.32 1.57 -1.42", "H 3.95 -2.58 -6.22", "H 2.61 -4.13 -4.94", "H 0.18 0.54 -6.17", "H 3.98 1.11 -5.66", "H 5.80 0.73 -4.05", "H 4.54 2.74 -3.90", "H -0.97 -4.42 -4.07", "H -3.18 -2.57 -4.19", "H 5.27 -3.34 -3.54", "H -2.84 3.48 -3.72", "H 0.27 4.18 -3.86", "H 2.11 -4.95 -3.19"]}}, "run_times": ["r²SCAN+rVV10 and ωB97M-V on capped clusters or the free adsorbate, in a quadruple-zeta basis, in the DFT code (36 atoms): 12 s on one H200.", "r²SCAN+rVV10 and ωB97M-V on capped clusters or the free adsorbate, in a quadruple-zeta basis, in the DFT code (2 atoms): 5 s on 16 vCPUs (AMD EPYC).", "MP2 on capped clusters or the adsorbate, in triple- and quadruple-zeta bases, in the DFT code (36 atoms): 102 s on one H200.", "MP2 on capped clusters or the adsorbate, in triple- and quadruple-zeta bases, in the DFT code (2 atoms): 8 s on 16 vCPUs (AMD EPYC).", "the RPA on PBEsol's orbitals, for capped clusters or the adsorbate, in triple- and quadruple-zeta bases, in the DFT code (36 atoms): 86 s on one H200.", "the RPA on PBEsol's orbitals, for capped clusters or the adsorbate, in triple- and quadruple-zeta bases, in the DFT code (2 atoms): 7 s on 16 vCPUs (AMD EPYC).", "CCSD(T) on capped clusters or the free adsorbate, in a triple-zeta basis, in the DFT code (36 atoms): 29 s on one H200.", "CCSD(T) on capped clusters or the free adsorbate, in a triple-zeta basis, in the DFT code (2 atoms): 6 s on 16 vCPUs (Intel Xeon).", "the RPA on PBEsol's orbitals, in the DFT code, 2 runs (112 to 114 atoms): 78 to 83 s each on one H200.", "the RPA on PBEsol's orbitals, for the free adsorbate, in the DFT code (2 atoms): 16 s on one H200."]}